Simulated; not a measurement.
{"formula": "RbTl2CuCl5", "space_group": "I422", "property": "magnetic ground state among collinear orders", "method": {"name": "r²SCAN+U+rVV10 (U = 3 eV on Cu)", "program": "dft", "known_error": "It can choose the wrong order, or give one to a crystal that really has none, and on three antiferromagnets of divalent Cu in our tests, r²SCAN with a U made the strongest coupling 1.3 to 1.9 times the measured one. Its competing phases and elements may have used any of our builds. Put on one zero, their energies agreed within 0.13 meV per atom in nine of ten, but about one magnetic run in fifty ended in another state."}, "notes": ["The moments are spins alone, and a site's is that within a sphere whose radius is about 0.4 of its atom's shortest bond.", "A label such as Cl2 counts that element's sites, in the structure's order.", "The values with spin–orbit coupling rest on a further run, with no atom moved and the spins started along c. All the others leave it out.", "In our tests on five chlorides and bromides, the gap in r²SCAN with a U was up to 1.5 eV too narrow.", "Where Cu is beyond divalent, the gap and the moments can be false: r²SCAN with a U gave both to LaCuO₃, whose films are paramagnetic metals (Wang et al., arXiv:2504.07369, 2025).", "With a U, an order of the d orbitals can distort a crystal far more than it really does."], "caution": "Some of these results are doubtful; see the notes after them.", "structure": {"cell": {"a": 8.278, "c": 14.461}, "sites": [["Rb", "2a", 0, 0, 0], ["Rb", "2b", 0, 0, 0.5], ["Tl", "8j", 0.1627, 0.6627, 0.25], ["Cu", "4c", 0, 0.5, 0], ["Cl", "4e", 0, 0, 0.2325], ["Cl", "16k", 0.1307, 0.3374, 0.4006]], "relaxed_in": "r²SCAN+U+rVV10 (U = 3 eV on Cu)", "starting_structure": "a calculated one from the Alexandria database"}, "values": {"magnetic_order": "antiferromagnetic", "kind_of_order_is_decided_in_this_method": true, "net_moment_μB_per_formula_unit": 0.0, "site_moments_μB": {"Cu": [0.55, -0.55], "Cl2": [0.06, -0.06]}, "with_spin_orbit": {"sizes_of_spin_moments_μB": {"Cu": 0.54}}, "without_it_on_the_same_k_points": {"sizes_of_spin_moments_μB": {"Cu": 0.55}}, "list_of_orders": [{"order": "the ground state's order (spins opposed in half of the Cu–Cu pairs at 5.86 Å and all at 7.24 Å)", "energy_meV_per_magnetic_atom": -5.6}, {"order": "spins opposed in all of the Cu–Cu pairs at 5.86 Å and all at 7.24 Å", "energy_meV_per_magnetic_atom": -4.9}, {"order": "spins opposed in none of the Cu–Cu pairs at 5.86 Å and all at 7.24 Å", "energy_meV_per_magnetic_atom": -4.8}, {"order": "spins opposed in half of the Cu–Cu pairs at 5.86 Å and half at 7.24 Å", "energy_meV_per_magnetic_atom": -3.1}, {"order": "parallel spins", "energy_meV_per_magnetic_atom": 0}]}, "ground_state": {"method": "r²SCAN+U+rVV10", "program": "dft", "energy_above_hull_meV_per_atom": 18}, "notes_on_the_results": {"notes": ["By their coarse meshes of k-points, the list's energies can be several meV off.", "The crystal's relaxation began in space group I4/mcm with 18 atoms in the primitive cell, and didn't keep that symmetry.", "Spins are opposed in half of the Cu–Cu pairs at 5.85 Å and in all at 7.23 Å.", "This is the lowest state found from eight collinear starts. The list's distances and energies, per Cu, are from rougher runs with fewer k-points, on the structure relaxed from parallel spins. With the two compared states relaxed and with the full k-points, this state lies 5.9 meV per Cu below parallel spins. The list leaves out further states, from −1.1 up.", "The electrons with a U may settle in several states, and this is the lowest that a search found in this cell. The orbitals with a U have less symmetry than the starting structure, and the atoms were free to follow. A run that starts from free atoms' orbitals, with high parallel spins, ends instead in a metal. That lies 11 meV per atom above the lowest state that a search of the orbitals finds, with both on a starting guess that a learned potential had relaxed and DFT hadn't.", "The ground state's band edges weren't searched for again with spin–orbit coupling, so its gap with that may be too wide."]}}